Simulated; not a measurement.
{"formula": "AgGaGeS4", "space_group": "I-4", "property": "point defect", "of": {"defect": "N on S's site"}, "method": {"name": "HSE06 supercell at one k-point, with the atoms held where r²SCAN left them after a search in PBEsol, and corrected for its size", "program": "VASP 6.6.1, with our DFT code for the band gap and the permittivities, and pydefect 0.10.1 for the correction"}, "notes": ["Charges from +3 to −1 were calculated, in a supercell of 56 atoms whose images lie 11.5 Å apart. There, at one mean-value k-point, away from Γ, VASP relaxed 17 defect structures with PBEsol, and then, with r²SCAN, the best at each charge that the defect held. A relaxation stops, often at its first step in the second functional, once it is predicted to gain under 4 meV more in the first or 8 meV in the second, and that gain is counted. One that runs out of steps may have up to 50 meV left. The size correction (after Kumagai and Oba) uses a static permittivity of 8.4 to 8.8 by axis.", "Only the nearest neighbours are listed, so longer bonds may be left out.", "The remaining notes are on the crystal's structure and ground state.", "r²SCAN puts Cu's and Ag's filled d levels too high, so such a compound's gap is typically 0.6 to 1.1 eV too narrow, and can close."], "caution": "Some of these results are doubtful; see the notes after them.", "structure": {"cell": {"a": 5.737, "c": 9.675}, "sites": [["Ag", "2a", 0, 0, 0], ["Ga", "2b", 0, 0, 0.5], ["Ge", "2c", 0, 0.5, 0.25], ["S", "8g", 0.2187, 0.2435, 0.3646]], "relaxed_in": "r²SCAN", "starting_structure": "a calculated one from the Alexandria database"}, "values": {"host_band_gap_eV": 3.07, "stable_charges": null, "transition_levels": [{"charges": "+2/0", "above_valence_band_eV": null, "below_conduction_band_eV": null}, {"charges": "0/-1", "above_valence_band_eV": 1.0, "below_conduction_band_eV": 2.07}]}, "ground_state": {"method": "r²SCAN", "program": "our DFT code", "energy_above_hull_meV_per_atom": 0, "magnetic_order": "none"}, "notes_on_the_results": {"notes": ["VASP then ran HSE06 on five of the defect's structures and on the perfect cell, with the atoms held. Those are the states that were stable in r²SCAN or might become so, and the hybrid hasn't tested any other charge. The valence-band top is the perfect cell's highest level, moved by r²SCAN's step from its k-point to the true top, and the gap of 3.1 eV is HSE06's by our DFT code.", "The study in r²SCAN has these doubts. The closed shell at a charge of +1 came out unstable beside a stable open one, from whose structure it wasn't started. So a lower form or spin of it may have been missed, and its energy and levels aren't settled. The hybrid ran only on its structures, so a level beside a charge of +1 isn't settled here either.", "As the Fermi level rises through the gap, the defect's charge seems to go from +2 to 0, then −1. (+2/0) isn't settled, and came out 0.13 eV above the valence-band top and 2.94 eV below the conduction-band bottom. It takes more than one electron at once (negative U), and there the charge +1 lies 0.39 eV higher. (0/−1) lies 1.00 eV above the valence-band top and 2.07 eV below the conduction-band bottom.", "Counting from the valence-band top, the study from r²SCAN's energies, in the same gap, has (+2/0) at 0.02 eV; (0/−1) at 1.08 eV. Not all of that study's levels are settled.", "At a charge of −1, it has 1 Ge at 1.79 Å, 1 Ga at 1.86 Å and 1 Ag at 2.21 Å, where S had 1 Ge at 2.23 Å, 1 Ga at 2.29 Å and 1 Ag at 2.55 Å, and lies 0.4 Å off the site. At a charge of 0, with one unpaired electron and 68% of the atoms' spin on one N, it has 1 Ge at 1.86 Å, 1 Ga at 1.91 Å and 1 Ag at 2.18 Å, where S had 1 Ge at 2.23 Å, 1 Ga at 2.29 Å and 1 Ag at 2.55 Å, and lies 0.5 Å off the site. At a charge of +2, with one unpaired electron and 81% of the atoms' spin on one N and one S, it has 1 S at 1.69 Å, 1 Ge at 1.92 Å and 1 Ga at 2.00 Å, where S had 1 Ge at 2.23 Å, 1 Ga at 2.29 Å and 1 Ag at 2.55 Å (of which 1 Ag is now 4.06 Å away), and lies 1.1 Å off the site, and one S atom has moved 1.0 Å towards the defect's site.", "That near the valence-band top, and at so high a charge, (+2/0) may not lie in the gap at all, given the error of the correction for the cell's size.", "HSE06 often makes so wide a gap too narrow, by a few tenths of an eV or, in the widest, by over 2 eV, so levels may lie further from one edge or both than is given, and one just inside the true gap may be missed.", "The remaining notes are on the crystal's structure and ground state.", "Learned potentials relaxed some other structures of this formula and put them higher, and DFT didn't calculate them, so one may still be lower."], "on_the_method": {"known_error": "Only two deep acceptors' levels were checked, which were 0.06 and 0.13 eV deeper than measured."}}, "run_times": {"this_property": ["Our DFT code, r²SCAN single point (7 atoms, 4×4×4 k-mesh): 5 s on 4 vCPUs (AMD EPYC).", "Our DFT code, HSE06 single point with band energies (7 atoms, 4×4×4 k-mesh, bands at 3 k-points): 47 s on 16 vCPUs (AMD EPYC).", "Our DFT code, r²SCAN single point with band energies (7 atoms, 5×5×5 k-mesh, bands at 4 k-points): 8 s on 4 vCPUs (AMD EPYC).", "Our DFT code, r²SCAN DFPT Γ-point phonons, permittivity and Born charges with their ground state (7 atoms, 5×5×5 k-mesh, further k-points of its own for the field's response): 24 s on 16 vCPUs (AMD EPYC).", "pydefect, finite-size charge corrections, 22 runs: 2 to 4 s each on 4 vCPUs, summing to 56 s.", "Its runs, timed or not, include those on the perfect crystal, and the semilocal search for the defect's structures."]}}